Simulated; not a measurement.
{"formula": "Pd4AuIn", "space_group": "C2/m", "property": "plasma frequency and Fermi velocity", "method": {"name": "r²SCAN", "program": "The DFT code and BoltzTraP2 26.3.1", "known_error": "In our tests on 28 metals, its plasma frequencies missed the measured ones by 13% in the median and were mostly too high, most of all in the magnets Fe and FeSn, at 1.7 and 2.6 times the measured."}, "notes": ["BoltzTraP2 interpolated the bands from 4730 irreducible k-points. The sums over the Fermi surface are at 300 K, without spin–orbit coupling. The plasma frequency is Drude's, unscreened. All electrons are taken to have one mean free path λ, which isn't calculated. Correlations that make electrons heavier are left out."], "values": {"plasma_frequency_eV": 6.0, "rms_fermi_velocity_1e5_m_per_s": 7.59, "resistivity_times_mean_free_path_1e-16_ohm_m2": 10.7, "lowest_plasma_frequency_eV": 5.79, "highest_plasma_frequency_eV": 6.17, "resistivity_times_mean_free_path_along_best_axis_1e-16_ohm_m2": 10.3, "resistivity_times_mean_free_path_along_worst_axis_1e-16_ohm_m2": 11.3}, "structure": {"cell": {"a": 8.897, "b": 3.942, "c": 5.772, "beta": 108.14}, "sites": [["Pd", "4i", 0.3328, 0, 0.1676], ["Pd", "4i", 0.3346, 0, 0.6667], ["Au", "2a", 0, 0, 0], ["In", "2c", 0, 0, 0.5]], "relaxed_in": "r²SCAN", "starting_structure": "a calculated one from the Alexandria database"}, "ground_state": {"method": "r²SCAN", "program": "dft", "energy_above_hull_meV_per_atom": 18, "magnetic_order": "none"}, "notes_on_the_results": {"notes": ["The plasma frequency is 6.17 eV along b, 6.05 at 13° from [101] and 5.79 at 12° from [10−1], with a root mean square of 6.00. On their own k-mesh, these sums have 0.38 states per eV and atom at the Fermi level.", "The resistivity times λ is 10.3 × 10⁻¹⁶ Ω m² at 8° from the normal to the ab plane, 10.6 along b and 11.3 at 8° from a, with a harmonic mean of 10.7."]}, "run_times": {"this_property": ["r²SCAN single point with band energies (6 atoms, 480 k-points, bands at 239 k-points): 28 s on 4 vCPUs (AMD EPYC).", "r²SCAN single point with band energies, 10 runs (6 atoms, 480 k-points): from 9 s (bands at 320 k-points) to 21 s (bands at 1,182 k-points) on 16 vCPUs (AMD EPYC), summing to 2.5 min.", "BoltzTraP2, band interpolation and Boltzmann transport, 3 runs (6 atoms, 5 bands): from 13 s (239 irreducible k-points) to 23 s (1,690 irreducible k-points) on 4 vCPUs (AMD EPYC), summing to 49 s.", "BoltzTraP2, band interpolation and Boltzmann transport (6 atoms, 5 bands, 4,730 irreducible k-points): 58 s on 32 vCPUs (Intel Xeon).", "Together these used 75 vCPU-minutes."]}}